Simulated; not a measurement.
{"formula": "TlU2O6", "space_group": "Imma", "property": "band gap", "method": {"name": "HSE06, without phonons or spin–orbit coupling", "program": "dft", "known_error": "We have no test on such magnets, and in our tests on four magnetic dioxides of actinides HSE06 missed the measured gap by 0.3 eV on average."}, "notes": ["Spin–orbit coupling, which is left out, may narrow this gap.", "In our tests on 202 insulators with thallium, it took 0.15 eV off the gap in the median, and up to 1.0.", "Coordinates of k are in the reciprocal axes of the conventional cell.", "The remaining notes are on the crystal's structure and ground state.", "The ground state's moments on uranium are the spins alone, without the orbital moments that spin–orbit coupling brings. The real moments on uranium, and their order, may be quite different, or they may vanish.", "r²SCAN+U can choose the wrong magnetic order, or give one to a crystal that really has none.", "With a U, an order of the f orbitals can distort a crystal far more than it really does."], "caution": "The crystal's structure or ground state is in some doubt; see the notes after the results.", "structure": {"cell": {"a": 7.884, "b": 7.962, "c": 11.277}, "sites": [["Tl", "4e", 0, 0.25, 0.5522], ["U", "4a", 0, 0, 0], ["U", "4c", 0.25, 0.25, 0.25], ["O", "4e", 0, 0.25, 0.3239], ["O", "4e", 0, 0.25, 0.941], ["O", "16j", 0.188, 0.0613, 0.1204]], "relaxed_in": "r²SCAN+U (U = 1 eV on uranium)", "starting_structure": "a calculated one from the Alexandria database"}, "values": {"band_gap_eV": 2.88, "gap_type": "direct", "valence_top_at": "zone-boundary point k = (0.5, 0, 0.5)", "conduction_bottom_at": "zone-boundary point k = (0.5, 0, 0.5)", "least_direct_gap_eV": 2.88, "band_gap_with_spin_orbit_eV": null, "sizes_of_the_largest_moments_within_atomic_spheres_μB": {"U": 0.89}}, "ground_state": {"method": "r²SCAN+U", "program": "dft", "energy_above_hull_meV_per_atom": 56, "band_gap_eV": 1.48, "band_gap_with_spin_orbit_eV": 1.15, "magnetic_order": "antiferromagnetic"}, "notes_on_the_results": {"notes": ["HSE06 with spin–orbit coupling isn't set up here for magnets. The change that the coupling makes in r²SCAN+U would leave a gap of 2.55 eV, but what it does to this partly filled shell there needn't hold in HSE06.", "The remaining notes are on the crystal's structure and ground state.", "The crystal's relaxation moved far from the starting structure.", "The crystal's relaxation began in space group Fd-3m with 18 atoms in the primitive cell, and didn't keep that symmetry."]}, "run_times": {"this_property": ["HSE06 single point with band energies, 2 runs (18 atoms, 3×3×3 k-mesh, spin-polarised): 3.9 min (bands at 5 k-points) and 5.5 min (bands at 6 k-points) on 16 vCPUs.", "PBEsol+U single point, 2 runs (18 atoms, 2×2×2 k-mesh, spin-polarised): 27 to 31 s each on 4 vCPUs (Intel Xeon).", "PBEsol+U search for the lowest filling of the orbitals (18 atoms, 2×2×2 k-mesh, spin-polarised, light settings): 3.4 min on 4 vCPUs (Intel Xeon).", "Together these used 2.8 vCPU-hours."]}}